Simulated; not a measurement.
{"formula": "CdUO4", "space_group": "R-3m", "property": "electronic permittivity and Born charges", "method": {"name": "HSE06 perturbation theory, with the ions held, on the structure from r²SCAN", "program": "dft", "known_error": "In our tests of HSE06 on 19 crystals without moments, the electronic permittivity was typically 2% from the measured one, and at worst 35% too low, but no tested crystal had Pa or a heavier actinide."}, "notes": ["The indices and the reflectance, at normal incidence, hold well below the gap and above the vibrations, and the polarisability is by Clausius and Mossotti's relation. A single permittivity is a mean over directions, and the single index and the reflectance follow from the mean electronic permittivity. The principal indices are listed lowest first, and the birefringence is their spread.", "Tensors have x along a and y in the plane of a and b, and a Born tensor is that of the atom at its site's listed position, with a row for each direction of the field. An element's sites are numbered in the structure's order.", "The structure's stability wasn't tested in HSE06.", "The values leave out spin–orbit coupling.", "The remaining notes are on the crystal's structure and ground state.", "A real form can lie above another if it is made at high pressure or temperature. DFT can also misrank two forms, as r²SCAN puts rutile above anatase, and hcp Co above bcc.", "Where empty 5f levels set the gap, that in r²SCAN can be far narrower than a hybrid functional's, and we haven't tested it against measurement.", "With spin–orbit coupling a gap in r²SCAN is usually too narrow, so it needn't be nearer the real one than the gap without."], "caution": "The crystal's structure or ground state is in some doubt; see the notes after the results.", "structure": {"cell": {"a": 3.851, "c": 17.637}, "sites": [["Cd", "3a", 0, 0, 0], ["U", "3b", 0, 0, 0.5], ["O", "6c", 0, 0, 0.1378], ["O", "6c", 0, 0, 0.3872]], "relaxed_in": "r²SCAN", "starting_structure": "a measured one from the Crystallography Open Database"}, "values": {"electronic_permittivity": 5.48, "refractive_index": 2.34, "principal_refractive_indices": [2.288, 2.367, 2.367], "birefringence": 0.079, "reflectance_below_the_gap": 0.161, "electronic_polarisability_Å3_per_formula_unit": 10.8, "electronic_permittivity_tensor": [[5.6, 0, 0], [0, 5.6, 0], [0, 0, 5.24]], "born_charges_e": [{"site": "Cd", "mean": 2.82, "tensor": [[2.44, 0, 0], [0, 2.44, 0], [0, 0, 3.56]]}, {"site": "U", "mean": 7.18, "tensor": [[7.34, 0, 0], [0, 7.34, 0], [0, 0, 6.86]]}, {"site": "O1", "mean": -2.67, "tensor": [[-3.46, 0, 0], [0, -3.46, 0], [0, 0, -1.09]]}, {"site": "O2", "mean": -2.33, "tensor": [[-1.43, 0, 0], [0, -1.43, 0], [0, 0, -4.12]]}]}, "ground_state": {"method": "r²SCAN", "program": "dft", "energy_above_hull_meV_per_atom": 17, "magnetic_order": "none"}, "notes_on_the_results": {"notes": ["The remaining notes are on the crystal's structure and ground state.", "The crystal lies 17 meV per atom above another structure of this formula, a measured one (COD 1539975) in space group Cmmm."]}, "run_times": {"this_property": ["HSE06 single point (6 atoms, 64 k-points): 10 s on 16 vCPUs (AMD EPYC).", "HSE06 DFPT permittivity and Born charges with their ground state (6 atoms, 64 k-points, 256-point k-mesh for the field's response in a reduced basis, 1,568-point k-mesh for the sum of the electric susceptibility, 3×3×3 k-mesh for the exact exchange in that response): 14 min on 16 vCPUs (Intel Xeon).", "Together these used 3.8 vCPU-hours."]}}